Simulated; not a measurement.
{"reaction": "GaH3(NH3) → GaH3 + NH3", "what": "Loss of NH3 from amminetrihydridogallium as a neutral molecule, in the gas", "ligands": {"NH3": "ammine"}, "about": "Each species is calculated as one uncharged molecule in vacuum, in its lowest form found, whatever its form in a real solid, liquid or vapour. Molecules are chosen to fill series, and some have never been made.", "series": ["Loss of NH3 from MH3(NH3) as a neutral molecule, in the gas", "Loss of L from GaH3L as a neutral molecule, in the gas", "Loss of NH3 from Ga(NH3)Z3 as a neutral molecule, in the gas"], "method": {"program": "The DFT code, in Gaussian basis sets, with all electrons and scalar relativity (X2C).", "structures": "Shapes, conformers and spins were searched with the learned potential OrbMol-v2. The lowest few of each spin were then relaxed in PBE0-D3(BJ), which also gave the harmonic vibrations. That used x2c-TZVPPall on C and H, and the energies' basis on other atoms.", "energies": "Single points on those structures, each with a search for lower electronic states, in x2c-TZVPPall (quadruple zeta from K on) with added diffuse functions, and with no counterpoise correction. Open shells are unrestricted, and so is a singlet where that lowers it. Each species has the spin that is lowest in ωB97M-V, which is the main method. ωB97M(2) is a double hybrid.", "CCSD(T)": "On restricted Hartree–Fock orbitals, in x2c-TZVPPall, plus MP2's change on going to x2c-QZVPPall with added diffuse functions. Hf to Hg instead have cc-pwCVTZ-PP and cc-pwCVQZ-PP, with core potentials. The valence is correlated, with any shells just under it, and the rest is frozen. It isn't extrapolated to a complete basis.", "thermal_terms": "An ideal gas at 1 bar, of rigid rotors with PBE0-D3(BJ)'s unscaled harmonic vibrations. The entropy of modes under about 100 cm⁻¹ is damped by Grimme's formula. Only one conformer counts, so entropies and free energies of floppy molecules are rough. All the methods share these terms, and the spin–orbit shift.", "charges_and_bond_orders": "Intrinsic charges and spin populations come from the DFT code's own form of intrinsic atomic orbitals, and bond orders are Wiberg–Mayer indices in similar orbitals.", "spin_orbit_coupling": "Only degenerate radicals' first-order lowering is counted, from their PBE0 orbitals, or for a free atom from the DFT code's built-in PBE atom."}, "check_against_measurements": "On 25 measured binding enthalpies of neutral ligands (mostly CO on transition metals, and amines and ethers on group 13), ωB97M-V is off by a mean of 13 kJ/mol (12%), and misses the marks that were set beforehand. Its changes between like molecules are 52% off, and 23 of the 27 clear ones have the right sign. The other methods' mean errors are PBE0-D3(BJ) 14% (a miss), r²SCAN-D4 17% (a miss), ωB97M(2) 27% (a miss), CCSD(T) 9.9% on 18. CCSD(T)'s leaves out 2 cases with a free Cu atom or opposed spins, withheld by a rule made after this check showed that such values can be far off.", "check_of_the_search": "Of 139 random reactions that were searched again, with 2.5 times the effort and other random starts, 0 of 263 species and 2 of 32 saddles came out over 4 kJ/mol lower. The largest fall in a barrier was 41 kJ/mol (13%). The reaction enthalpies moved by a mean of 0.1 kJ/mol (0.04%). That leaves out 1 whose repeat hadn't ended.", "products_less_reactants": {"enthalpy_at_298_K_kJ_per_mol": {"ωB97M-V": 81.4, "PBE0-D3(BJ)": 85.6, "r²SCAN-D4": 89.9, "ωB97M(2)": 85.0, "CCSD(T)": 84.7}, "agreement": "The 5 values agree on its sign. They span 9 kJ/mol, or 11% of ωB97M-V's.", "its_parts_kJ_per_mol": {"ωB97M-V electronic energy": 91.6, "spin–orbit shift": 0.0, "PBE0-D3(BJ) zero-point energy": -14.8, "heating to 298 K": 4.6}, "PBE0-D3(BJ)_entropy_at_298_K_J_per_mol_K": 127, "ωB97M-V_Gibbs_energy_at_1_bar_kJ_per_mol": {"298 K": 43, "500 K": 18, "700 K": -8}, "D3(BJ)_dispersion's_part_of_PBE0's_value_kJ_per_mol": 4.7}, "the_broken_bond_in_PBE0-D3(BJ)": {"ligand": "NH3", "distances_Å": {"Ga–N": 2.151}, "bond_order": 0.44, "relaxed_force_constant_N_per_m": 84, "ligand's_intrinsic_charge_e": 0.25, "ligand's_Bader_charge_e": 0.12, "electronic_energy_to_part_the_unrelaxed_fragments_kJ_per_mol": 110, "their_relaxation_afterwards_kJ_per_mol": {"the rest": -14, "the ligand": 0}}, "ceilings_on_the_rate": {"method": "A rough ceiling, as no path was searched: the equilibrium constant, times the rate at which the two products would rejoin if every collision of hard spheres 5 Å across did so, and at most kT/h. A barrier to rejoining, a change of spin or the need to line up makes the real rate lower, perhaps by powers of ten. It's the forward rate alone, in the high-pressure limit, so a small molecule at a reactor's pressure can be far slower, and a surface far faster. The rates aren't checked against measurements, and an error of 10 kJ/mol changes one 8-fold at 300 °C. The methods share their entropies, whose error can be tenfold too, and isn't in the spread.", "200 °C": {"log10_of_the_rate_per_s": {"ωB97M-V": 7.7, "PBE0-D3(BJ)": 7.2, "r²SCAN-D4": 6.8, "ωB97M(2)": 7.3, "CCSD(T)": 7.3}, "spread_across_methods_in_powers_of_ten": 0.9, "in_ωB97M-V": {"set_by": "the products' parting", "ΔH_kJ_per_mol": 80, "log10_of_the_prefactor_of_exp(−ΔH/RT)_per_s": 16.6}}, "300 °C": {"log10_of_the_rate_per_s": {"ωB97M-V": 9.2, "PBE0-D3(BJ)": 8.8, "r²SCAN-D4": 8.4, "ωB97M(2)": 8.9, "CCSD(T)": 8.9}, "spread_across_methods_in_powers_of_ten": 0.8, "in_ωB97M-V": {"set_by": "the products' parting", "ΔH_kJ_per_mol": 79, "log10_of_the_prefactor_of_exp(−ΔH/RT)_per_s": 16.5}}, "400 °C": {"log10_of_the_rate_per_s": {"ωB97M-V": 10.3, "PBE0-D3(BJ)": 9.9, "r²SCAN-D4": 9.6, "ωB97M(2)": 10.0, "CCSD(T)": 10.0}, "spread_across_methods_in_powers_of_ten": 0.7, "in_ωB97M-V": {"set_by": "the products' parting", "ΔH_kJ_per_mol": 78, "log10_of_the_prefactor_of_exp(−ΔH/RT)_per_s": 16.3}}}, "species": [{"species": "GaH3(NH3)", "name": "amminetrihydridogallium", "formula": "H6GaN", "spin": "singlet", "starts_relaxed": {"by the learned potential": 32, "by DFT, until clearly higher": 4}, "in_PBE0-D3(BJ)": {"bonds_to_the_centre": [{"ligand": "H", "count": 3, "distances_Å": {"Ga–H": 1.566}, "bond_order": 0.95, "relaxed_force_constant_N_per_m": 211, "ligand's_intrinsic_charge_e": -0.18}, {"ligand": "NH3", "count": 1, "distances_Å": {"Ga–N": 2.151}, "bond_order": 0.44, "relaxed_force_constant_N_per_m": 84, "ligand's_intrinsic_charge_e": 0.25}], "angles_degrees": {"H–Ga–H": [118], "H–Ga–N": [98]}, "centre's_charge_e": {"intrinsic": 0.3, "Bader": 1.2}, "dipole_moment_D": 4.9, "highest_filled_level_eV": -7.5, "orbital_gap_eV": 6.61, "zero_point_energy_kJ_per_mol": 154.6, "entropy_at_298_K_J_per_mol_K": 283, "strongest_harmonic_infrared_bands_[cm⁻¹,km/mol]": [[671, 85], [756, 526], [1195, 151], [1918, 694], [3634, 76]], "atoms_Å": "Ga 0.000 0.000 0.000; H 1.145 -0.957 -0.475; H -0.894 0.677 -1.093; H -0.628 -0.251 1.412; N 1.217 1.702 0.499; H 1.889 1.466 1.218; H 1.727 2.026 -0.314; H 0.648 2.467 0.839"}}, {"species": "GaH3", "name": "gallium trihydride", "formula": "H3Ga", "spin": "singlet", "starts_relaxed": {"by the learned potential": 16, "by DFT, until clearly higher": 3}, "in_PBE0-D3(BJ)": {"bonds_to_the_centre": [{"ligand": "H", "count": 3, "distances_Å": {"Ga–H": 1.554}, "bond_order": 0.95, "relaxed_force_constant_N_per_m": 228, "ligand's_intrinsic_charge_e": -0.16}], "angles_degrees": {"H–Ga–H": [120]}, "centre's_charge_e": {"intrinsic": 0.47, "Bader": 1.18}, "dipole_moment_D": 0.0, "highest_filled_level_eV": -8.59, "orbital_gap_eV": 6.77, "zero_point_energy_kJ_per_mol": 49.2, "entropy_at_298_K_J_per_mol_K": 218, "strongest_harmonic_infrared_bands_[cm⁻¹,km/mol]": [[732, 157], [766, 275], [1989, 496]], "atoms_Å": "Ga 0.000 0.000 0.000; H 0.301 0.939 -1.200; H 1.107 -0.299 1.048; H -1.408 -0.639 0.152"}}, {"species": "NH3", "name": "ammonia", "formula": "H3N", "smiles": "N", "spin": "singlet"}], "run_times": ["search over shapes, conformers and spins, with the learned potential OrbMol-v2, 3 runs (4 to 8 atoms): 11 to 28 s each on 4 vCPUs (AMD EPYC).", "PBE0-D3(BJ) relaxations and vibrations, in the DFT code, 3 runs (4 to 8 atoms): 7 to 126 s each on 4 vCPUs (AMD EPYC).", "single points in four functionals, with PBE0's charges and bond orders, in the DFT code, 3 runs (4 to 8 atoms): 15 to 48 s each on 4 vCPUs (AMD EPYC).", "CCSD(T) in a triple-zeta basis, and MP2 in a quadruple-zeta one, in the DFT code (8 atoms): 15 s on 8 vCPUs (AMD EPYC).", "CCSD(T) in a triple-zeta basis, and MP2 in a quadruple-zeta one, in the DFT code, 2 runs (4 atoms): 3 to 6 s each on 4 vCPUs (AMD EPYC).", "PBE0-D3(BJ) single points of the two unrelaxed fragments, in the DFT code (4 atoms): 7 s on 4 vCPUs (AMD EPYC)."]}